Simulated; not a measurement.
{"step": "CH3CH2OH* → CH3CHOH* + H*", "covered_by": "(MeCp)*, 3 in the cell, or 1.9 a nm²", "abbreviations": {"MeCp": "methylcyclopentadienyl, C6H7"}, "face": "Ru(0001)", "about": "Part of a network of reactions for the thermal atomic layer deposition of Ru on itself. The slab was cut from the crystal at rev-vdW-DF2's lattice (a = 2.711, c = 4.276 Å), and is 6.4 Å thick, with its lowest 50% of atoms held. In rev-vdW-DF2's tests of this slab with Cl, CO and an adatom, a finer k-mesh than the energies' moved an energy of adsorption by up to 0.01 eV (0.5%), a wider cell (where the site was the same) by 0.01 eV (0.6%), and more held layers by 0.07 eV (3.3%), where the percentages are of those energies' mean size.", "method": "Plane-wave PAW DFT in our DFT code. rev-vdW-DF2 made the structures and vibrations, from starts that learned potentials proposed, and r²SCAN+rVV10, optB88-vdW and RPBE are single points on those structures. optB88-vdW is close kin to rev-vdW-DF2, so their agreement shows little. RPBE has no dispersion, so it binds large fragments too weakly, to the slab and to each other. A star marks what is adsorbed. Energies are electronic, with no zero-point energy unless they say so. PET-MAD ran with D3 dispersion. The slab is Ru100, with its lowest 50 atoms held, in a cell of 1.59 nm² by 25 Å, with a dipole correction. Its k-mesh is 2×2 shifted for structures and 3×3 shifted for energies, which are extrapolated from a Gaussian smearing of 0.2 eV. Each energy had a search for lower electronic states. rev-vdW-DF2's also tested for a magnet, and the other methods have spin only where it found one. In a bond or a structure the slab's atoms are marked (s) and the layer's (l), and z is from the slab's highest atom under the layer alone. Atoms count as bonded within 1.22 times the sum of their covalent radii plus 0.1 Å, and hollows of different stacking aren't told apart. Wavenumbers are with the slab held still, so by the reduced mass the stretch of a bond to one of its atoms is too low, by up to about half where that atom is much the lighter. The layer is held still too, so the stretch of a heavy atom's bond to one of its light atoms can be several times too low. The layer's copies are spectators, and whatever the equation names is added to them. Every structure has that same count, which stay whole on the slab but are arranged anew, and its energy is taken against the layer alone, as its own search arranged it, which needn't be the lowest way. What is added can squeeze the spectators into the rest of a small cell, which can cost more than on a wide face at this coverage. Only a metal atom that is added, bare or in a complex, may bond to spectators, and not if one of its ligands is their like. Any other bond to one counts as another species, and so as another step. Whether such a layer would form, or last at a process's temperature, isn't tested here. Each reactant and product is at its lowest found, in a cell of its own with the whole layer.", "the_layer_alone_in_rev-vdW-DF2": {"copies_by_their_bonds": {"C to 1 Ru (×5)": 2, "C to 1 Ru (×4); C to 2 Ru": 1}}, "search": "The learned potential PET-MAD began 18 scans and 40 guesses with the bonds half made, tried tops in 112 further arrangements of the spectators, and refined the lowest. DFT tried 3 of its lowest paths, and a lower one may exist. Moves between sites, of the spectators too, are taken to be faster than the step.", "known_errors": ["Against 15 barriers of small molecules on Ru, Rh, Ir and NiAl, derived from measurements (three are those of functionals that match molecular beams, one of them RPBE), the mean absolute error was 0.41 eV (46% of the mean size) in rev-vdW-DF2, 0.50 (55%) in r²SCAN+rVV10, 0.35 (39%) in optB88-vdW and 0.16 (18%) in RPBE. On average rev-vdW-DF2 put the 7 from the gas 0.56 eV (77%) too low, the 5 splittings on the surface 0.29 eV (31%) too low and the 3 recombinations 0.28 eV (22%) too high. In rev-vdW-DF2, 29 differences between them of over 0.2 eV (0.87 on average) were 58% off, and 86% had the right sign. So rev-vdW-DF2 missed our pass mark (0.2 eV and 25%, with differences under 50% off and 85% right in sign). RPBE met it. Trends between faces are barely tested. No measured case had a halogen, a precursor or a large ligand, or was on Mo or a silicide.", "That check is of clean faces. Among spectators only two values were checked, water's binding among O on Ru and CO's barrier to burning among O on Rh (with 0.44 of a layer, against the measured 0.5), and the mean absolute error was 0.18 eV (20% of the mean size) in rev-vdW-DF2, 0.33 (37%) in r²SCAN+rVV10, 0.18 (21%) in optB88-vdW and 0.27 (30%) in RPBE. These are too few for a pass.", "A lower arrangement may exist. A fragment that is no step's reactant has seldom had such a start.", "Of 161 random states and tops on covered faces, a search twice as long from another seed found one lower by over 0.1 eV for 29 (18%), by 1.12 eV at most, and only a higher one for 25. It found one for 1 of the 2 that had none.", "In 14 random cases with no spin in the narrower cells, VASP's r²SCAN+rVV10 gave the saddles' heights over their two ends within 0.008 eV of this program's on average (1.0% of their mean size), and 0.04 eV at worst."], "outcome": "The top is a saddle that was converged on DFT's forces, with a negative curvature along its mode. DFT relaxations from its two sides gave the structures before and after it. Those could stop at 0.05 eV/Å, so either may be a shelf and no true minimum.", "top_above_the_reactants_eV": {"covered": {"rev-vdW-DF2": 0.89, "r²SCAN+rVV10": 0.93, "optB88-vdW": 0.99, "RPBE": 0.98, "range": "0.10 eV, 11% of their mean size (0.10 eV without RPBE)"}, "clean": {"rev-vdW-DF2": 0.63, "r²SCAN+rVV10": 0.63, "optB88-vdW": 0.75, "RPBE": 0.83}}, "top_above_the_free_molecule_eV": {"covered": {"rev-vdW-DF2": 0.15, "r²SCAN+rVV10": 0.03, "optB88-vdW": 0.17, "RPBE": 1.18, "range": "1.15 eV, 301% of their mean size (0.14 eV without RPBE)", "signs": "too near zero to tell"}, "clean": {"rev-vdW-DF2": -0.2, "r²SCAN+rVV10": -0.39, "optB88-vdW": -0.12, "RPBE": 0.8}}, "top_above_the_products_eV": {"covered": {"rev-vdW-DF2": 1.1, "r²SCAN+rVV10": 1.22, "optB88-vdW": 1.03, "RPBE": 0.84, "range": "0.38 eV, 36% of their mean size (0.19 eV without RPBE)"}, "clean": {"rev-vdW-DF2": 0.86, "r²SCAN+rVV10": 0.94, "optB88-vdW": 0.82, "RPBE": 0.73}}, "reaction_energy_eV": {"covered": {"rev-vdW-DF2": -0.21, "r²SCAN+rVV10": -0.29, "optB88-vdW": -0.04, "RPBE": 0.15, "range": "0.44 eV, 255% of their mean size (0.25 eV without RPBE)", "signs": "differ, but only by RPBE's"}, "clean": {"rev-vdW-DF2": -0.22, "r²SCAN+rVV10": -0.31, "optB88-vdW": -0.07, "RPBE": 0.09}}, "rise_of_the_top_from_the_clean_face_eV": {"rev-vdW-DF2": 0.35, "r²SCAN+rVV10": 0.42, "optB88-vdW": 0.3, "RPBE": 0.38, "range": "0.12 eV, 33% of their mean size (0.12 eV without RPBE)", "signs": "agree"}, "rates": {"about": "By transition-state theory, at kT/h over the highest in free energy of the top and the two sides, with no tunnelling, diffusion or count of equivalent paths. Where two fragments meet, a constant is per site, and is to be multiplied by both coverages. The adsorbate's atoms vibrate harmonically on a rigid slab, with imaginary modes and those under 50 cm⁻¹ raised to that, which understates the entropy of what is loosely bound. They leave out the layer's own vibrations and the entropy of its arrangements.", "°C": [200, 300, 400], "forward": {"rev-vdW-DF2_zero_point_change_to_the_top_eV": -0.18, "rev-vdW-DF2_prefactor_over_the_top_at_300_°C_per_s": "5.7e+12", "log10_rate_constant_per_s": {"rev-vdW-DF2": [5.1, 6.5, 7.5], "r²SCAN+rVV10": [4.7, 6.2, 7.2], "optB88-vdW": [4.1, 5.6, 6.8], "RPBE": [4.2, 5.7, 6.8], "range": [1.0, 0.9, 0.7], "range_without_RPBE": [1.0, 0.9, 0.7]}}, "backward": {"rev-vdW-DF2_zero_point_change_to_the_top_eV": -0.01, "rev-vdW-DF2_prefactor_over_the_top_at_300_°C_per_s": "4.5e+13", "log10_rate_constant_per_s": {"rev-vdW-DF2": [2.0, 4.1, 5.6], "r²SCAN+rVV10": [0.7, 3.0, 4.7], "optB88-vdW": [2.7, 4.7, 6.1], "RPBE": [4.8, 6.4, 7.5], "range": [4.1, 3.4, 2.8], "range_without_RPBE": [2.0, 1.7, 1.4]}}, "from_the_gas": {"about": "Of an ideal gas that is trapped at every collision, and then either leaves or takes this step, on 15 sites a nm². It assumes a free way to where the path begins, which may be a ready hole in the layer, so the real chance may be orders of magnitude lower.", "collisions_per_site_and_s_at_10_Pa": [12000.0, 11000.0, 10000.0], "log10_chance_per_collision_if_the_way_in_is_free": {"rev-vdW-DF2": [-4.3, -4.1, -4.0], "r²SCAN+rVV10": [-3.0, -3.1, -3.1], "optB88-vdW": [-4.5, -4.3, -4.1], "RPBE": [-15.3, -13.2, -11.7], "range": [12.3, 10.1, 8.6], "range_without_RPBE": [1.5, 1.2, 1.0]}}}, "in_rev-vdW-DF2": {"apart": {"CH3CH2OH*": "O to 1 Ru", "CH3CHOH*": "C to 2 Ru; H to 1 Ru; O to 1 Ru", "H*": "H to 3 Ru"}, "along_the_path": {"before": {"eV_against_the_top_on_the_structures_mesh": -0.83, "parting_C5–H6_Å": 1.11, "bonded": "O to 1 Ru"}, "top": {"eV_against_the_top_on_the_structures_mesh": 0.0, "parting_C5–H6_Å": 1.53, "bonded": "C to 1 Ru; H to 1 Ru"}, "after": {"eV_against_the_top_on_the_structures_mesh": -0.83, "parting_C5–H6_Å": 2.73, "bonded": "C to 2 Ru; H to 3 Ru; H to 1 Ru; O to 1 Ru"}}, "at_the_top": {"bonds_to_the_slab_Å": {"C5–Ru(s)": [2.34], "H6–Ru(s)": [1.7]}, "own_bonds_Å": {"C1–H2": 1.1, "C1–H3": 1.1, "C1–H4": 1.1, "C1–C5": 1.51, "C5–H7": 1.1, "C5–O8": 1.44, "O8–H9": 1.0}, "bader_charge_e": -0.2, "bader_charges_e": {"C1": 0.04, "H2": 0.0, "H3": 0.01, "H4": 0.01, "C5": 0.3, "H6": -0.05, "H7": 0.04, "O8": -1.05, "H9": 0.51}, "work_function_eV": {"the_layer_alone": 3.84, "with_it": 3.69}, "wavenumbers_cm-1": "898i 63 74 105 201 225 252 389 430 491 568 806 891 1005 1025 1078 1216 1307 1347 1418 1433 1748 2921 2956 2988 3004 3200", "to_the_nearest_spectators_Å": ["H7–H(l) 2.63", "H9–H(l) 2.88", "O8–H(l) 3.18"], "structure_Å": "C1 0.00 0.00 3.32; H2 -0.49 0.01 4.31; H3 0.71 -0.84 3.28; H4 0.57 0.94 3.20; C5 -1.04 -0.17 2.23; H6 0.05 0.15 1.20; H7 -1.61 -1.09 2.36; O8 -1.92 0.98 2.24; H9 -2.82 0.64 1.98; Ru(s) -0.75 -0.70 -0.03; H(l) -1.70 -3.72 2.59; H(l) -5.61 1.29 2.31; H(l) -1.72 4.15 2.29"}}, "notes": ["Some of the clean face's values are from a cell of another width.", "In RPBE the reactant lies above the free molecule at this structure, so barriers and rates from that state mean little there."], "doubts": ["The barrier to getting through the layer from the gas has no estimate here, and may be what limits this step."], "run_times": ["a search for a fragment's layers with the learned potential PET-MAD (217 atoms): 6,153 s on 16 vCPUs (AMD EPYC).", "anneals by molecular dynamics, and relaxations with a learned potential, and not DFT (139 atoms): 61 s on one shared H100.", "relaxations with a learned potential, and not DFT (139 atoms): 2 s on one shared H100.", "rev-vdW-DF2 relaxation of a slab in our DFT code, 4 runs (139 atoms): 289 to 749 s each on 16 vCPUs (AMD EPYC).", "rev-vdW-DF2 single point on a slab in our DFT code, with a search for lower electronic states, 3 runs (139 to 148 atoms): 61 to 1,243 s each on 16 vCPUs (AMD EPYC).", "a search for a fragment's poses with the learned potential PET-MAD (109 atoms): 677 s on 16 vCPUs (AMD EPYC).", "a search for a step's saddles with the learned potential PET-MAD, 2 runs (109 to 148 atoms): 2,238 to 2,240 s each on 16 vCPUs (Intel Xeon).", "a search for a fragment's poses among spectators with the learned potential PET-MAD (148 atoms): 853 s on 16 vCPUs (Intel Xeon).", "rev-vdW-DF2 search for a saddle and its ends in our DFT code, with the learned potential PET-MAD choosing the steps (148 atoms): 3,465 s on 16 vCPUs (Intel Xeon).", "r²SCAN+rVV10 single point on a slab in our DFT code, with a search for lower electronic states, 2 runs (139 to 148 atoms): 378 to 630 s each on 16 vCPUs (AMD EPYC).", "optB88-vdW single point on a slab in our DFT code, with a search for lower electronic states, 2 runs (139 to 148 atoms): 117 to 202 s each on 16 vCPUs (AMD EPYC, Intel Xeon).", "RPBE single point on a slab in our DFT code, with a search for lower electronic states, 2 runs (139 to 148 atoms): 131 to 139 s each on 16 vCPUs (AMD EPYC, Intel Xeon).", "rev-vdW-DF2 force constants of an adsorbate by finite differences in our DFT code, 2 runs (148 atoms): 816 to 1,572 s each on 16 vCPUs (AMD EPYC, Intel Xeon)."]}